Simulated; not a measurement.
{"formula": "Cs3Tl3PbBr8", "space_group": "R-3m", "property": "electric field gradients and quadrupole couplings", "method": {"name": "r²SCAN+rVV10", "program": "dft", "known_error": "In our tests on 74 crystals, 83 quadrupole couplings of various elements lay typically 10% from the measured ones, and within 25% four times in five, though small ones can be far off."}, "notes": ["The gradients are for atoms at rest. Vzz is the tensor's principal value of largest size. A coupling is the size of eQVzz/h, for the isotope's tabulated quadrupole moment Q (Stone, IAEA, INDC(NDS)-0833, 2021). A site's number counts its element's sites in the structure's order.", "Spin–orbit coupling is left out, which can move the gradients at and beside Tl and Pb. In our tests it moved some heavy elements' by next to nothing, and Bi's in Bi₂Se₃ by over half.", "We haven't compared a gradient at Tl and Pb with measurement, so the known error doesn't cover it.", "The remaining notes are on the crystal's structure and ground state.", "Without spin–orbit coupling, the gap in r²SCAN+rVV10 of a halide of Tl or Pb is typically about 10% too narrow.", "With spin–orbit coupling a gap in r²SCAN+rVV10 is usually too narrow, so it needn't be nearer the real one than the gap without."], "structure": {"cell": {"a": 9.449, "c": 25.011}, "sites": [["Cs", "9d", 0.5, 0, 0.5], ["Tl", "9e", 0.5, 0, 0], ["Pb", "3a", 0, 0, 0], ["Br", "6c", 0, 0, 0.2578], ["Br", "18h", 0.1529, 0.8471, 0.0698]], "relaxed_in": "r²SCAN+rVV10", "starting_structure": "a calculated one from the Alexandria database"}, "values": {"sites": {"Cs": {"Vzz_1e21_V_per_m2": -6.7, "asymmetry": 0.15, "isotope": "133Cs", "quadrupole_coupling_size_MHz": 0.556, "highest_NQR_line_MHz": 0.119}, "Tl": {"Vzz_1e21_V_per_m2": 4.22, "asymmetry": 0.25}, "Pb": {"Vzz_1e21_V_per_m2": 0.93, "asymmetry": 0.0}, "Br1": {"Vzz_1e21_V_per_m2": 1.21, "asymmetry": 0.0, "Vzz_axis": "along c", "isotope": "79Br", "quadrupole_coupling_size_MHz": 9.02, "highest_NQR_line_MHz": 4.51}, "Br2": {"Vzz_1e21_V_per_m2": 6.93, "asymmetry": 0.18, "Vzz_axis": "towards a neighbouring Pb", "isotope": "79Br", "quadrupole_coupling_size_MHz": 51.7, "highest_NQR_line_MHz": 26.0}}}, "ground_state": {"method": "r²SCAN+rVV10", "program": "dft", "energy_above_hull_meV_per_atom": 57, "magnetic_order": "none"}, "notes_on_the_results": {"notes": ["By Löwdin's projections, Br1's p orbital along the axis of Vzz holds 1.79 electrons, and the two across it 1.80 each on average; Br2's p orbital along the axis of Vzz holds 1.78 electrons, and the two across it 1.82 each on average. These counts move charge from anions to cations, so they compare only between sites with like neighbours, and to about 0.03 electron. In our tests an imbalance of under 0.2 electron followed the gradient poorly."]}, "run_times": {"this_property": ["r²SCAN+rVV10 single point with electric field gradients (15 atoms, 4×4×4 k-mesh): 51 s on 4 vCPUs (Intel Xeon).", "r²SCAN+rVV10 single point (15 atoms, 4×4×4 k-mesh): 26 s on 4 vCPUs (AMD EPYC).", "Together these used 5.1 vCPU-minutes."]}}